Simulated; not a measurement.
{"series": "On fluorinated wurtzite ZnO(10-10), with 11.9 F per nm², a reagent hands one OCH₃ to one Zn atom, and leaves with one of the surface's halogen atoms", "what_changes": "the reagent", "about": "These values are gathered from the members' own records, and the series may have further members that aren't given here. A pair of members is compared in the methods that have both. The methods disagree on it if two put it in opposite orders, each by more than any stated margin, and it's otherwise too close to tell if one is within that margin. Signs are counted likewise. A percentage is null where the mean size is within the margin. Agreement between methods doesn't show that they're right.", "quantities": [{"quantity": "the barrier from the lowest earlier minimum on the surface to the saddle, in eV", "methods_and_checks": ["A model of a step in thermal atomic layer etching. Materials and reagents are varied systematically, so this pair needn't be a known or workable etch. A star marks what is bound to the surface. Each gas is the one written molecule, though some would condense or form dimers, as those of Al and Ga do strongly. Plane-wave PAW DFT on slabs in the DFT code, with no zero-point terms. A learned potential proposed the structures, r²SCAN+rVV10 converged them, and any other method is a single point on those. This sort missed our check against the temperatures at which chlorosilanes begin to exchange Cl for F on fluoride powders, which tests only an order. Over 14 cases, the path's highest point over the free reagent in r²SCAN+rVV10 put 16 of 22 like pairs (73%) in the measured order, where the mark was 75% and chance gives 50%. No other reagent or sort of surface was tested. Si(CH₃)₄, which doesn't react, lay above SiCl₄ on 5 of the 5 fluorides that have both values, where the mark was 5 of 6. No single step's measured barrier was found. RPBE has no dispersion term, so can put a state that dispersion binds, as it does a large adsorbed molecule, far too high. The methods' agreement is therefore also counted without it. A search with twice the effort and another seed led DFT to a highest saddle or a product over 0.1 eV lower in 8 of 28 repeated cases (by up to 1.19 eV), and to another sort of outcome in 3. On bare oxides alone, it found a lower one in 4 of 7. "], "members": [{"member": "Al(CH₃)₂(OCH₃)", "note": "F* + Al(CH₃)₂(OCH₃) → OCH₃* + AlF(CH₃)₂. Al goes to a bridging F of the same Zn atom. The Al–F bond is already made at the path's start, and its forming may have a barrier. In r²SCAN+rVV10 this path's own products lie 1.5 eV above the saddle. It's on the prepared surface, which can rebuild to a lower form.", "r²SCAN+rVV10": 0.44, "HSE06-D3(BJ)": 0.51, "rev-vdW-DF2": 0.46, "RPBE": 0.64}, {"member": "B(OCH₃)₃", "note": "F* + B(OCH₃)₃ → OCH₃* + BF(OCH₃)₂. B goes to a bridging F of the same Zn atom. The B–F bond is already made at the path's start, so its saddle is only a later part's, and an earlier one may lie higher. In r²SCAN+rVV10 this path's own products lie 0.6 eV above the saddle. It's on the prepared surface, which can rebuild to a lower form. Its own record lists a doubt. Its saddle is very loose, or another motion's.", "r²SCAN+rVV10": 0.73, "HSE06-D3(BJ)": 0.72, "rev-vdW-DF2": 0.56, "RPBE": 0.32, "ωB97M-V": 0.69}, {"member": "CH₃OH", "note": "F* + CH₃OH → OCH₃* + HF. H goes to a bridging F of the same Zn atom. The path starts after a move of one of the surface's F, whose barrier is unknown. In r²SCAN+rVV10 this path's own products lie 0.3 eV above the saddle. It's on the prepared surface, which can rebuild to a lower form. Its own record lists a doubt.", "r²SCAN+rVV10": 0.64, "HSE06-D3(BJ)": 0.57, "rev-vdW-DF2": 0.46, "RPBE": 0.26, "ωB97M-V": 0.63}, {"member": "Si(CH₃)₃(OCH₃)", "note": "F* + Si(CH₃)₃(OCH₃) → OCH₃* + SiF(CH₃)₃. Si goes to a bridging F of the same Zn atom. The path starts after a move of one of the surface's F, whose barrier is unknown. It's on the prepared surface, which can rebuild to a lower form. Its own record lists a doubt.", "r²SCAN+rVV10": 0.76, "HSE06-D3(BJ)": 0.66, "rev-vdW-DF2": 0.62, "RPBE": 0.47, "ωB97M-V": 0.76}], "agreement": {"margin": 0.03, "all methods but RPBE": {"on_each_member's_sign": {"agree": 4, "disagree": 0}, "on_each_pair's_order": {"agree": 4, "disagree": 1, "too_close_to_tell": 1}}, "all methods": {"on_each_member's_sign": {"agree": 4, "disagree": 0}, "on_each_pair's_order": {"agree": 2, "disagree": 4}}, "HSE06-D3(BJ) against r²SCAN+rVV10": {"on_each_member's_sign": {"agree": 4, "disagree": 0}, "on_each_pair's_order": {"agree": 5, "disagree": 0, "too_close_to_tell": 1}, "mean_difference": -0.0275, "mean_absolute_difference_as_percent_of_the_mean_size": 9.7, "mean_absolute_difference_in_changes_between_members_as_percent_of_their_mean_size": 54.3}, "rev-vdW-DF2 against r²SCAN+rVV10": {"on_each_member's_sign": {"agree": 4, "disagree": 0}, "on_each_pair's_order": {"agree": 4, "disagree": 0, "too_close_to_tell": 2}, "mean_difference": -0.117, "mean_absolute_difference_as_percent_of_the_mean_size": 19.8, "mean_absolute_difference_in_changes_between_members_as_percent_of_their_mean_size": 60.0}, "ωB97M-V against r²SCAN+rVV10": {"on_each_member's_sign": {"agree": 3, "disagree": 0}, "on_each_pair's_order": {"agree": 2, "disagree": 0, "too_close_to_tell": 1}, "mean_difference": -0.0167, "mean_absolute_difference_as_percent_of_the_mean_size": 2.3, "mean_absolute_difference_in_changes_between_members_as_percent_of_their_mean_size": 33.3}, "RPBE against r²SCAN+rVV10": {"on_each_member's_sign": {"agree": 4, "disagree": 0}, "on_each_pair's_order": {"agree": 2, "disagree": 3, "too_close_to_tell": 1}, "mean_difference": -0.22, "mean_absolute_difference_as_percent_of_the_mean_size": 49.8, "mean_absolute_difference_in_changes_between_members_as_percent_of_their_mean_size": 182.9}}}, {"quantity": "the largest rise on the whole way from the reactants to the products, any desorption included, in eV", "methods_and_checks": ["A model of a step in thermal atomic layer etching. Materials and reagents are varied systematically, so this pair needn't be a known or workable etch. A star marks what is bound to the surface. Each gas is the one written molecule, though some would condense or form dimers, as those of Al and Ga do strongly. Plane-wave PAW DFT on slabs in the DFT code, with no zero-point terms. A learned potential proposed the structures, r²SCAN+rVV10 converged them, and any other method is a single point on those. This sort missed our check against the temperatures at which chlorosilanes begin to exchange Cl for F on fluoride powders, which tests only an order. Over 14 cases, the path's highest point over the free reagent in r²SCAN+rVV10 put 16 of 22 like pairs (73%) in the measured order, where the mark was 75% and chance gives 50%. No other reagent or sort of surface was tested. Si(CH₃)₄, which doesn't react, lay above SiCl₄ on 5 of the 5 fluorides that have both values, where the mark was 5 of 6. No single step's measured barrier was found. RPBE has no dispersion term, so can put a state that dispersion binds, as it does a large adsorbed molecule, far too high. The methods' agreement is therefore also counted without it. A search with twice the effort and another seed led DFT to a highest saddle or a product over 0.1 eV lower in 8 of 28 repeated cases (by up to 1.19 eV), and to another sort of outcome in 3. On bare oxides alone, it found a lower one in 4 of 7. "], "members": [{"member": "Al(CH₃)₂(OCH₃)", "note": "F* + Al(CH₃)₂(OCH₃) → OCH₃* + AlF(CH₃)₂. Al goes to a bridging F of the same Zn atom. The Al–F bond is already made at the path's start, and its forming may have a barrier. In r²SCAN+rVV10 this path's own products lie 1.5 eV above the saddle. It's on the prepared surface, which can rebuild to a lower form. It runs up to products 0.1 eV above their lowest form.", "r²SCAN+rVV10": 1.97, "HSE06-D3(BJ)": 1.8, "rev-vdW-DF2": 1.54, "RPBE": 0.64}, {"member": "B(OCH₃)₃", "note": "No reliable value was found."}, {"member": "CH₃OH", "note": "F* + CH₃OH → OCH₃* + HF. H goes to a bridging F of the same Zn atom. The path starts after a move of one of the surface's F, whose barrier is unknown. In r²SCAN+rVV10 this path's own products lie 0.3 eV above the saddle. It's on the prepared surface, which can rebuild to a lower form. Its own record lists a doubt.", "r²SCAN+rVV10": 0.97, "HSE06-D3(BJ)": 0.76, "rev-vdW-DF2": 0.67, "RPBE": 0.28, "ωB97M-V": 0.88}, {"member": "Si(CH₃)₃(OCH₃)", "note": "F* + Si(CH₃)₃(OCH₃) → OCH₃* + SiF(CH₃)₃. Si goes to a bridging F of the same Zn atom. The path starts after a move of one of the surface's F, whose barrier is unknown. It's on the prepared surface, which can rebuild to a lower form. Its own record lists a doubt.", "r²SCAN+rVV10": 0.76, "HSE06-D3(BJ)": 0.66, "rev-vdW-DF2": 0.62, "RPBE": 1.32, "ωB97M-V": 0.76}], "agreement": {"margin": 0.03, "all methods but RPBE": {"on_each_member's_sign": {"agree": 3, "disagree": 0}, "on_each_pair's_order": {"agree": 3, "disagree": 0}}, "all methods": {"on_each_member's_sign": {"agree": 3, "disagree": 0}, "on_each_pair's_order": {"agree": 1, "disagree": 2}}, "HSE06-D3(BJ) against r²SCAN+rVV10": {"on_each_member's_sign": {"agree": 3, "disagree": 0}, "on_each_pair's_order": {"agree": 3, "disagree": 0}, "mean_difference": -0.16, "mean_absolute_difference_as_percent_of_the_mean_size": 13.0, "mean_absolute_difference_in_changes_between_members_as_percent_of_their_mean_size": 9.1}, "rev-vdW-DF2 against r²SCAN+rVV10": {"on_each_member's_sign": {"agree": 3, "disagree": 0}, "on_each_pair's_order": {"agree": 3, "disagree": 0}, "mean_difference": -0.29, "mean_absolute_difference_as_percent_of_the_mean_size": 23.5, "mean_absolute_difference_in_changes_between_members_as_percent_of_their_mean_size": 24.0}, "ωB97M-V against r²SCAN+rVV10": {"on_each_member's_sign": {"agree": 2, "disagree": 0}, "on_each_pair's_order": {"agree": 1, "disagree": 0}, "mean_difference": -0.045, "mean_absolute_difference_as_percent_of_the_mean_size": 5.2, "mean_absolute_difference_in_changes_between_members_as_percent_of_their_mean_size": 42.9}, "RPBE against r²SCAN+rVV10": {"on_each_member's_sign": {"agree": 3, "disagree": 0}, "on_each_pair's_order": {"agree": 1, "disagree": 2}, "mean_difference": -0.487, "mean_absolute_difference_as_percent_of_the_mean_size": 69.7, "mean_absolute_difference_in_changes_between_members_as_percent_of_their_mean_size": 156.2}}}, {"quantity": "the saddle's energy from the gas, in eV", "methods_and_checks": ["A model of a step in thermal atomic layer etching. Materials and reagents are varied systematically, so this pair needn't be a known or workable etch. A star marks what is bound to the surface. Each gas is the one written molecule, though some would condense or form dimers, as those of Al and Ga do strongly. Plane-wave PAW DFT on slabs in the DFT code, with no zero-point terms. A learned potential proposed the structures, r²SCAN+rVV10 converged them, and any other method is a single point on those. This sort missed our check against the temperatures at which chlorosilanes begin to exchange Cl for F on fluoride powders, which tests only an order. Over 14 cases, the path's highest point over the free reagent in r²SCAN+rVV10 put 16 of 22 like pairs (73%) in the measured order, where the mark was 75% and chance gives 50%. No other reagent or sort of surface was tested. Si(CH₃)₄, which doesn't react, lay above SiCl₄ on 5 of the 5 fluorides that have both values, where the mark was 5 of 6. No single step's measured barrier was found. RPBE has no dispersion term, so can put a state that dispersion binds, as it does a large adsorbed molecule, far too high. The methods' agreement is therefore also counted without it. A search with twice the effort and another seed led DFT to a highest saddle or a product over 0.1 eV lower in 8 of 28 repeated cases (by up to 1.19 eV), and to another sort of outcome in 3. On bare oxides alone, it found a lower one in 4 of 7. "], "members": [{"member": "Al(CH₃)₂(OCH₃)", "note": "F* + Al(CH₃)₂(OCH₃) → OCH₃* + AlF(CH₃)₂. Al goes to a bridging F of the same Zn atom. The Al–F bond is already made at the path's start, and its forming may have a barrier. In r²SCAN+rVV10 this path's own products lie 1.5 eV above the saddle. It's on the prepared surface, which can rebuild to a lower form. At the path's start the gas's O has already taken the site of F144, which has moved 2.2 Å. That move's saddle wasn't sought, and may lie above the given one.", "r²SCAN+rVV10": -2.05, "HSE06-D3(BJ)": -1.82, "rev-vdW-DF2": -1.62, "RPBE": -0.18}, {"member": "B(OCH₃)₃", "note": "No reliable value was found."}, {"member": "CH₃OH", "note": "F* + CH₃OH → OCH₃* + HF. H goes to a bridging F of the same Zn atom. The path starts after a move of one of the surface's F, whose barrier is unknown. In r²SCAN+rVV10 this path's own products lie 0.3 eV above the saddle. It's on the prepared surface, which can rebuild to a lower form. Its own record lists a doubt.", "r²SCAN+rVV10": -0.37, "HSE06-D3(BJ)": -0.24, "rev-vdW-DF2": -0.3, "RPBE": 0.28, "ωB97M-V": -0.33}, {"member": "Si(CH₃)₃(OCH₃)", "note": "F* + Si(CH₃)₃(OCH₃) → OCH₃* + SiF(CH₃)₃. Si goes to a bridging F of the same Zn atom. The path starts after a move of one of the surface's F, whose barrier is unknown. It's on the prepared surface, which can rebuild to a lower form. Its own record lists a doubt.", "r²SCAN+rVV10": -0.29, "HSE06-D3(BJ)": -0.13, "rev-vdW-DF2": -0.05, "RPBE": 1.32, "ωB97M-V": -0.27}], "agreement": {"margin": 0.03, "all methods but RPBE": {"on_each_member's_sign": {"agree": 3, "disagree": 0}, "on_each_pair's_order": {"agree": 3, "disagree": 0}}, "all methods": {"on_each_member's_sign": {"agree": 1, "disagree": 2}, "on_each_pair's_order": {"agree": 3, "disagree": 0}}, "HSE06-D3(BJ) against r²SCAN+rVV10": {"on_each_member's_sign": {"agree": 3, "disagree": 0}, "on_each_pair's_order": {"agree": 3, "disagree": 0}, "mean_difference": 0.173, "mean_absolute_difference_as_percent_of_the_mean_size": 19.2, "mean_absolute_difference_in_changes_between_members_as_percent_of_their_mean_size": 5.7}, "rev-vdW-DF2 against r²SCAN+rVV10": {"on_each_member's_sign": {"agree": 3, "disagree": 0}, "on_each_pair's_order": {"agree": 3, "disagree": 0}, "mean_difference": 0.247, "mean_absolute_difference_as_percent_of_the_mean_size": 27.3, "mean_absolute_difference_in_changes_between_members_as_percent_of_their_mean_size": 20.5}, "ωB97M-V against r²SCAN+rVV10": {"on_each_member's_sign": {"agree": 2, "disagree": 0}, "on_each_pair's_order": {"agree": 1, "disagree": 0}, "mean_difference": 0.03, "mean_absolute_difference_as_percent_of_the_mean_size": 9.1, "mean_absolute_difference_in_changes_between_members_as_percent_of_their_mean_size": 25.0}, "RPBE against r²SCAN+rVV10": {"on_each_member's_sign": {"agree": 1, "disagree": 2}, "on_each_pair's_order": {"agree": 3, "disagree": 0}, "mean_difference": 1.38, "mean_absolute_difference_as_percent_of_the_mean_size": 152.4, "mean_absolute_difference_in_changes_between_members_as_percent_of_their_mean_size": 69.3}}}, {"quantity": "the adsorption energy, in eV", "methods_and_checks": ["A model of a step in thermal atomic layer etching. Materials and reagents are varied systematically, so this pair needn't be a known or workable etch. A star marks what is bound to the surface. Each gas is the one written molecule, though some would condense or form dimers, as those of Al and Ga do strongly. Plane-wave PAW DFT on slabs in the DFT code, with no zero-point terms. A learned potential proposed the structures, r²SCAN+rVV10 converged them, and any other method is a single point on those. This sort missed our check against the temperatures at which chlorosilanes begin to exchange Cl for F on fluoride powders, which tests only an order. Over 14 cases, the path's highest point over the free reagent in r²SCAN+rVV10 put 16 of 22 like pairs (73%) in the measured order, where the mark was 75% and chance gives 50%. No other reagent or sort of surface was tested. Si(CH₃)₄, which doesn't react, lay above SiCl₄ on 5 of the 5 fluorides that have both values, where the mark was 5 of 6. No single step's measured barrier was found. RPBE has no dispersion term, so can put a state that dispersion binds, as it does a large adsorbed molecule, far too high. The methods' agreement is therefore also counted without it. A search with twice the effort and another seed led DFT to a highest saddle or a product over 0.1 eV lower in 8 of 28 repeated cases (by up to 1.19 eV), and to another sort of outcome in 3. On bare oxides alone, it found a lower one in 4 of 7. "], "members": [{"member": "Al(CH₃)₂(OCH₃)", "note": "F* + Al(CH₃)₂(OCH₃) → OCH₃* + AlF(CH₃)₂. The gas is bound as an adduct, by its Al to the surface's F. It's on the prepared surface, which can rebuild to a lower form.", "r²SCAN+rVV10": -2.49, "HSE06-D3(BJ)": -2.33, "rev-vdW-DF2": -2.07, "RPBE": -0.82}, {"member": "B(OCH₃)₃", "note": "F* + B(OCH₃)₃ → OCH₃* + BF(OCH₃)₂. The gas is bound as an adduct, by its B to the surface's F. It's on the prepared surface, which can rebuild to a lower form. Its own record lists a doubt.", "r²SCAN+rVV10": -1.55, "HSE06-D3(BJ)": -1.27, "rev-vdW-DF2": -1.07, "RPBE": 0.64, "ωB97M-V": -1.48}, {"member": "CH₃OH", "note": "F* + CH₃OH → OCH₃* + HF. It's on the prepared surface, which can rebuild to a lower form. Its own record lists a doubt.", "r²SCAN+rVV10": -1.01, "HSE06-D3(BJ)": -0.82, "rev-vdW-DF2": -0.76, "RPBE": 0.01, "ωB97M-V": -0.95}, {"member": "Si(CH₃)₃(OCH₃)", "note": "F* + Si(CH₃)₃(OCH₃) → OCH₃* + SiF(CH₃)₃. It's on the prepared surface, which can rebuild to a lower form. Its own record lists a doubt.", "r²SCAN+rVV10": -1.04, "HSE06-D3(BJ)": -0.78, "rev-vdW-DF2": -0.67, "RPBE": 0.85, "ωB97M-V": -1.03}], "agreement": {"margin": 0.03, "all methods but RPBE": {"on_each_member's_sign": {"agree": 4, "disagree": 0}, "on_each_pair's_order": {"agree": 5, "disagree": 1}}, "all methods": {"on_each_member's_sign": {"agree": 1, "disagree": 2, "too_close_to_tell": 1}, "on_each_pair's_order": {"agree": 4, "disagree": 2}}, "HSE06-D3(BJ) against r²SCAN+rVV10": {"on_each_member's_sign": {"agree": 4, "disagree": 0}, "on_each_pair's_order": {"agree": 5, "disagree": 0, "too_close_to_tell": 1}, "mean_difference": 0.223, "mean_absolute_difference_as_percent_of_the_mean_size": 14.6, "mean_absolute_difference_in_changes_between_members_as_percent_of_their_mean_size": 8.7}, "rev-vdW-DF2 against r²SCAN+rVV10": {"on_each_member's_sign": {"agree": 4, "disagree": 0}, "on_each_pair's_order": {"agree": 5, "disagree": 0, "too_close_to_tell": 1}, "mean_difference": 0.38, "mean_absolute_difference_as_percent_of_the_mean_size": 25.0, "mean_absolute_difference_in_changes_between_members_as_percent_of_their_mean_size": 14.9}, "ωB97M-V against r²SCAN+rVV10": {"on_each_member's_sign": {"agree": 3, "disagree": 0}, "on_each_pair's_order": {"agree": 2, "disagree": 0, "too_close_to_tell": 1}, "mean_difference": 0.0467, "mean_absolute_difference_as_percent_of_the_mean_size": 3.9, "mean_absolute_difference_in_changes_between_members_as_percent_of_their_mean_size": 11.1}, "RPBE against r²SCAN+rVV10": {"on_each_member's_sign": {"agree": 1, "disagree": 2, "too_close_to_tell": 1}, "on_each_pair's_order": {"agree": 4, "disagree": 1, "too_close_to_tell": 1}, "mean_difference": 1.69, "mean_absolute_difference_as_percent_of_the_mean_size": 111.2, "mean_absolute_difference_in_changes_between_members_as_percent_of_their_mean_size": 75.4}}}, {"quantity": "the reaction energy, in eV", "methods_and_checks": ["A model of a step in thermal atomic layer etching. Materials and reagents are varied systematically, so this pair needn't be a known or workable etch. A star marks what is bound to the surface. Each gas is the one written molecule, though some would condense or form dimers, as those of Al and Ga do strongly. Plane-wave PAW DFT on slabs in the DFT code, with no zero-point terms. A learned potential proposed the structures, r²SCAN+rVV10 converged them, and any other method is a single point on those. This sort missed our check against the temperatures at which chlorosilanes begin to exchange Cl for F on fluoride powders, which tests only an order. Over 14 cases, the path's highest point over the free reagent in r²SCAN+rVV10 put 16 of 22 like pairs (73%) in the measured order, where the mark was 75% and chance gives 50%. No other reagent or sort of surface was tested. Si(CH₃)₄, which doesn't react, lay above SiCl₄ on 5 of the 5 fluorides that have both values, where the mark was 5 of 6. No single step's measured barrier was found. RPBE has no dispersion term, so can put a state that dispersion binds, as it does a large adsorbed molecule, far too high. The methods' agreement is therefore also counted without it. A search with twice the effort and another seed led DFT to a highest saddle or a product over 0.1 eV lower in 8 of 28 repeated cases (by up to 1.19 eV), and to another sort of outcome in 3. On bare oxides alone, it found a lower one in 4 of 7. "], "members": [{"member": "Al(CH₃)₂(OCH₃)", "note": "F* + Al(CH₃)₂(OCH₃) → OCH₃* + AlF(CH₃)₂. It's on the prepared surface, which can rebuild to a lower form. The surface after is in the lowest form that was found with the ligand on that atom, and not the path's own.", "r²SCAN+rVV10": -0.64, "rev-vdW-DF2": -0.67, "RPBE": -0.45, "HSE06-D3(BJ)": -0.63, "ωB97M-V": -0.65}, {"member": "B(OCH₃)₃", "note": "F* + B(OCH₃)₃ → OCH₃* + BF(OCH₃)₂. It's on the prepared surface, which can rebuild to a lower form. Its own record lists a doubt.", "r²SCAN+rVV10": -0.21, "HSE06-D3(BJ)": -0.21, "rev-vdW-DF2": -0.23, "RPBE": -0.06, "ωB97M-V": -0.21}, {"member": "CH₃OH", "note": "F* + CH₃OH → OCH₃* + HF. It's on the prepared surface, which can rebuild to a lower form. Its own record lists a doubt.", "r²SCAN+rVV10": -0.04, "HSE06-D3(BJ)": -0.06, "rev-vdW-DF2": -0.09, "RPBE": 0.2, "ωB97M-V": -0.07}, {"member": "Si(CH₃)₃(OCH₃)", "note": "F* + Si(CH₃)₃(OCH₃) → OCH₃* + SiF(CH₃)₃. It's on the prepared surface, which can rebuild to a lower form. The surface after is in the lowest form that was found with the ligand on that atom, and not the path's own. Its own record lists a doubt.", "r²SCAN+rVV10": -0.58, "rev-vdW-DF2": -0.59, "RPBE": -0.42, "HSE06-D3(BJ)": -0.57, "ωB97M-V": -0.58}], "agreement": {"margin": 0.03, "all methods but RPBE": {"on_each_member's_sign": {"agree": 4, "disagree": 0}, "on_each_pair's_order": {"agree": 6, "disagree": 0}}, "all methods": {"on_each_member's_sign": {"agree": 3, "disagree": 1}, "on_each_pair's_order": {"agree": 5, "disagree": 0, "too_close_to_tell": 1}}, "rev-vdW-DF2 against r²SCAN+rVV10": {"on_each_member's_sign": {"agree": 4, "disagree": 0}, "on_each_pair's_order": {"agree": 6, "disagree": 0}, "mean_difference": -0.0275, "mean_absolute_difference_as_percent_of_the_mean_size": 7.5, "mean_absolute_difference_in_changes_between_members_as_percent_of_their_mean_size": 6.0}, "HSE06-D3(BJ) against r²SCAN+rVV10": {"on_each_member's_sign": {"agree": 4, "disagree": 0}, "on_each_pair's_order": {"agree": 6, "disagree": 0}, "mean_difference": 0.0, "mean_absolute_difference_as_percent_of_the_mean_size": 2.7, "mean_absolute_difference_in_changes_between_members_as_percent_of_their_mean_size": 4.6}, "ωB97M-V against r²SCAN+rVV10": {"on_each_member's_sign": {"agree": 4, "disagree": 0}, "on_each_pair's_order": {"agree": 6, "disagree": 0}, "mean_difference": -0.01, "mean_absolute_difference_as_percent_of_the_mean_size": 2.7, "mean_absolute_difference_in_changes_between_members_as_percent_of_their_mean_size": 4.6}, "RPBE against r²SCAN+rVV10": {"on_each_member's_sign": {"agree": 3, "disagree": 1}, "on_each_pair's_order": {"agree": 5, "disagree": 0, "too_close_to_tell": 1}, "mean_difference": 0.185, "mean_absolute_difference_as_percent_of_the_mean_size": 50.3, "mean_absolute_difference_in_changes_between_members_as_percent_of_their_mean_size": 13.8}}}]}